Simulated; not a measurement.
{"step": "Si2H6* → SiH3SiH2* + H*", "covered_by": "F*, 24 in the cell, or 15.7 a nm²", "face": "TaSi₂(10-12)", "about": "Part of a network of reactions for the thermal atomic layer deposition of TaSi2 on itself. The slab was cut from the crystal at rev-vdW-DF2's lattice (a = 4.800, c = 6.586 Å), and is 7.6 Å thick, with its lowest 52% of atoms held and Si outermost. In rev-vdW-DF2 it had the lowest surface energy of 24 endings of 6 low-index faces that aren't polar, each in its smallest cell, at chemical potentials midway between those of the film's equilibria with its two neighbouring solids. In rev-vdW-DF2's tests of this slab with Cl, CO and an adatom, a finer k-mesh than the energies' moved an energy of adsorption by up to 0.009 eV (0.6%), a wider cell (where the site was the same) by 0.01 eV (0.7%), and more held layers by 0.06 eV (3.8%), where the percentages are of those energies' mean size.", "method": "Plane-wave PAW DFT in our DFT code. rev-vdW-DF2 made the structures and vibrations, from starts that learned potentials proposed, and r²SCAN+rVV10, optB88-vdW and RPBE are single points on those structures. optB88-vdW is close kin to rev-vdW-DF2, so their agreement shows little. RPBE has no dispersion, so it binds large fragments too weakly, to the slab and to each other. A star marks what is adsorbed. Energies are electronic, with no zero-point energy unless they say so. PET-MAD ran with D3 dispersion. The slab is Ta27Si60, with its lowest 45 atoms held, in a cell of 1.53 nm² by 27.5 Å, with a dipole correction. Its k-mesh is 2×2 shifted for structures and 3×3 shifted for energies, which are extrapolated from a Gaussian smearing of 0.2 eV. Each energy had a search for lower electronic states. rev-vdW-DF2's also tested for a magnet, and the other methods have spin only where it found one. In a bond or a structure the slab's atoms are marked (s) and the layer's (l), and z is from the slab's highest atom under the layer alone. Atoms count as bonded within 1.22 times the sum of their covalent radii plus 0.1 Å, and hollows of different stacking aren't told apart. Wavenumbers are with the slab held still, so by the reduced mass the stretch of a bond to one of its atoms is too low, by up to about half where that atom is much the lighter. The layer is held still too, so the stretch of a heavy atom's bond to one of its light atoms can be several times too low. The layer's copies are spectators, and whatever the equation names is added to them. Every structure has that same count, which stay whole on the slab but are arranged anew, and its energy is taken against the layer alone, as its own search arranged it, which needn't be the lowest way. What is added can squeeze the spectators into the rest of a small cell, which can cost more than on a wide face at this coverage. Only a metal atom that is added, bare or in a complex, may bond to spectators, and not if one of its ligands is their like. Any other bond to one counts as another species, and so as another step. Whether such a layer would form, or last at a process's temperature, isn't tested here. Each reactant and product is at its lowest found, in a cell of its own with the whole layer. But Si2H6* was sought by landing the free molecule, so a lower form may lie behind a barrier. A path may pass through such a form, and the values still count from the given one.", "the_layer_alone_in_rev-vdW-DF2": {"copies_by_their_bonds": {"F to 1 Si": 12, "F to 1 Si and 1 Ta": 11, "F to 2 Si": 1}, "it_rebuilds_the_face": "It moves atoms of the slab by up to about 1.8 Å."}, "search": "The learned potential PET-MAD began 18 scans and 40 guesses with the bonds half made, tried tops in 112 further arrangements of the spectators, and refined the lowest. DFT tried 2 of its lowest paths, and a lower one may exist. Moves between sites, of the spectators too, are taken to be faster than the step.", "known_errors": ["Against 15 barriers of small molecules on Ru, Rh, Ir and NiAl, derived from measurements (three are those of functionals that match molecular beams, one of them RPBE), the mean absolute error was 0.41 eV (46% of the mean size) in rev-vdW-DF2, 0.50 (55%) in r²SCAN+rVV10, 0.35 (39%) in optB88-vdW and 0.16 (18%) in RPBE. On average rev-vdW-DF2 put the 7 from the gas 0.56 eV (77%) too low, the 5 splittings on the surface 0.29 eV (31%) too low and the 3 recombinations 0.28 eV (22%) too high. In rev-vdW-DF2, 29 differences between them of over 0.2 eV (0.87 on average) were 58% off, and 86% had the right sign. So rev-vdW-DF2 missed our pass mark (0.2 eV and 25%, with differences under 50% off and 85% right in sign). RPBE met it. Trends between faces are barely tested. No measured case had a halogen, a precursor or a large ligand, or was on Mo or a silicide.", "That check is of clean faces. Among spectators only two values were checked, water's binding among O on Ru and CO's barrier to burning among O on Rh (with 0.44 of a layer, against the measured 0.5), and the mean absolute error was 0.18 eV (20% of the mean size) in rev-vdW-DF2, 0.33 (37%) in r²SCAN+rVV10, 0.18 (21%) in optB88-vdW and 0.27 (30%) in RPBE. These are too few for a pass.", "A lower arrangement may exist. A fragment that is no step's reactant has seldom had such a start.", "Of 161 random states and tops on covered faces, a search twice as long from another seed found one lower by over 0.1 eV for 29 (18%), by 1.12 eV at most, and only a higher one for 25. It found one for 1 of the 2 that had none.", "In 14 random cases with no spin in the narrower cells, VASP's r²SCAN+rVV10 gave the saddles' heights over their two ends within 0.008 eV of this program's on average (1.0% of their mean size), and 0.04 eV at worst."], "outcome": "The top is a saddle that was converged on DFT's forces, with a negative curvature along its mode. DFT relaxations from its two sides gave the structures before and after it. Those could stop at 0.05 eV/Å, so either may be a shelf and no true minimum.", "top_above_the_reactants_eV": {"covered": {"rev-vdW-DF2": 0.82, "r²SCAN+rVV10": 0.8, "optB88-vdW": 0.85, "RPBE": 0.95, "range": "0.15 eV, 18% of their mean size (0.05 eV without RPBE)"}, "clean": {"rev-vdW-DF2": 0.17, "r²SCAN+rVV10": 0.21, "optB88-vdW": 0.18, "RPBE": 0.16}}, "top_above_the_free_molecule_eV": {"covered": {"rev-vdW-DF2": 0.4, "r²SCAN+rVV10": 0.3, "optB88-vdW": 0.31, "RPBE": 1.25, "range": "0.95 eV, 168% of their mean size (0.10 eV without RPBE)", "signs": "agree"}, "clean": {"rev-vdW-DF2": -1.24, "r²SCAN+rVV10": -1.38, "optB88-vdW": -0.98, "RPBE": -0.28}}, "top_above_the_products_eV": {"covered": {"r²SCAN+rVV10": 1.2, "optB88-vdW": 1.31, "RPBE": 1.24}, "clean": {"rev-vdW-DF2": 0.63, "r²SCAN+rVV10": 0.76, "optB88-vdW": 0.48, "RPBE": 0.51}}, "reaction_energy_eV": {"covered": {"r²SCAN+rVV10": -0.41, "optB88-vdW": -0.45, "RPBE": -0.29, "signs": "agree"}}, "rise_of_the_top_from_the_clean_face_eV": {"rev-vdW-DF2": 1.64, "r²SCAN+rVV10": 1.68, "optB88-vdW": 1.29, "RPBE": 1.53, "range": "0.39 eV, 25% of their mean size (0.39 eV without RPBE)", "signs": "agree"}, "rates": {"about": "By transition-state theory, at kT/h over the highest in free energy of the top and the two sides, with no tunnelling, diffusion or count of equivalent paths. Where two fragments meet, a constant is per site, and is to be multiplied by both coverages. The adsorbate's atoms vibrate harmonically on a rigid slab, with imaginary modes and those under 50 cm⁻¹ raised to that, which understates the entropy of what is loosely bound. They leave out the layer's own vibrations and the entropy of its arrangements.", "°C": [200, 300, 400], "forward": {"rev-vdW-DF2_zero_point_change_to_the_top_eV": -0.05, "rev-vdW-DF2_prefactor_over_the_top_at_300_°C_per_s": "3.7e+12", "log10_rate_constant_per_s": {"rev-vdW-DF2": [4.3, 5.8, 6.8], "r²SCAN+rVV10": [4.6, 6.0, 7.0], "optB88-vdW": [4.0, 5.5, 6.6], "RPBE": [2.9, 4.7, 5.9], "range": [1.7, 1.3, 1.1], "range_without_RPBE": [0.6, 0.5, 0.4]}}, "backward": {"rev-vdW-DF2_zero_point_change_to_the_top_eV": -0.06, "rev-vdW-DF2_prefactor_over_the_top_at_300_°C_per_s": "8.4e+12", "log10_rate_constant_per_s": {"rev-vdW-DF2": [-0.1, 2.3, 3.9], "r²SCAN+rVV10": [0.7, 2.9, 4.4], "optB88-vdW": [-0.4, 2.0, 3.7], "RPBE": [0.3, 2.5, 4.1], "range": [1.1, 0.9, 0.7], "range_without_RPBE": [1.1, 0.9, 0.7]}}, "from_the_gas": {"about": "Of an ideal gas that is trapped at every collision, and then either leaves or takes this step, on 15 sites a nm². It assumes a free way to where the path begins, which may be a ready hole in the layer, so the real chance may be orders of magnitude lower.", "collisions_per_site_and_s_at_10_Pa": [10000.0, 9300.0, 8600.0], "log10_chance_per_collision_if_the_way_in_is_free": {"rev-vdW-DF2": [-8.1, -7.2, -6.5], "r²SCAN+rVV10": [-7.0, -6.3, -5.7], "optB88-vdW": [-7.1, -6.3, -5.8], "RPBE": [-17.1, -14.6, -12.8], "range": [10.1, 8.3, 7.1], "range_without_RPBE": [1.1, 0.9, 0.8]}}}, "in_rev-vdW-DF2": {"apart": {"Si2H6*": "H to 1 Si", "H*": "H to 1 Si and 1 Ta", "SiH3SiH2*": "Si to 1 Si"}, "along_the_path": {"before": {"eV_against_the_top_on_the_structures_mesh": -0.83, "parting_Si5–H7_Å": 1.57, "bonded": "no bond to the slab"}, "top": {"eV_against_the_top_on_the_structures_mesh": 0.0, "parting_Si5–H7_Å": 2.11, "bonded": "Si to 1 Si; H to 1 Si"}, "after": {"eV_against_the_top_on_the_structures_mesh": -0.48, "parting_Si5–H7_Å": 2.91, "bonded": "Si to 1 Si; H to 2 Si"}}, "at_the_top": {"bonds_to_the_slab_Å": {"Si5–Si(s)": [2.56], "H7–Si(s)": [1.58]}, "own_bonds_Å": {"Si1–H2": 1.49, "Si1–H3": 1.49, "Si1–H4": 1.49, "Si1–Si5": 2.35, "Si5–H6": 1.48, "Si5–H8": 1.5}, "bader_charge_e": -0.15, "bader_charges_e": {"Si1": 2.16, "H2": -0.63, "H3": -0.62, "H4": -0.64, "Si5": 1.31, "H6": -0.61, "H7": -0.54, "H8": -0.59}, "work_function_eV": {"the_layer_alone": 5.96, "with_it": 5.38}, "wavenumbers_cm-1": "627i 47 69 106 128 168 202 385 416 477 483 636 644 713 830 896 912 915 1762 2125 2155 2185 2197 2214", "to_the_nearest_spectators_Å": ["H7–F(l) 2.37", "H6–F(l) 2.59", "Si5–F(l) 2.91"], "structure_Å": "Si1 0.00 0.00 2.98; H2 1.23 0.78 3.28; H3 0.33 -1.24 2.22; H4 -0.71 -0.35 4.24; Si5 -1.49 1.32 1.72; H6 -2.85 0.76 1.59; H7 -0.79 0.43 -0.06; H8 -1.54 2.75 2.17; Si(s) -0.30 1.87 -0.48; F(l) -0.53 -1.52 -1.38; F(l) -3.87 -0.69 -0.30; F(l) 1.03 2.07 0.45"}}, "notes": ["Si2H6* is bound differently on the clean face (Si to 1 Si and 2 Ta; H to 1 Ta; Si to 1 Si and 1 Ta; H to 1 Si), so the two faces' values are of unlike states.", "On the clean face, the saddle's mode hardly changes the reacting Si–H distance, so it's mainly another motion, such as a turn, a slide or an approach to the slab.", "In RPBE the reactant lies above the free molecule at this structure, so barriers and rates from that state mean little there."], "doubts": ["Some of these results are doubtful; see the notes after them."], "notes_on_the_results": {"doubts": ["Si2H6*, with the layer, moves an atom of the slab by about 1.82 Å, so it doesn't simply lie on the face as that was cut.", "On PET-MAD 29 of 112 starts of Si2H6* broke up, so it may split where it reaches the slab, as most of those starts put it in a ready hole in the layer. Its state is only the lowest that stayed whole.", "On PET-MAD 13 of 40 starts of Si2H6* on the clean face broke up, so it may split as it lands. Its state is only the lowest that stayed whole.", "H*, with the layer, moves an atom of the slab by about 1.8 Å, so it doesn't simply lie on the face as that was cut.", "SiH3SiH2*, with the layer, moves an atom of the slab by about 2.37 Å, so it doesn't simply lie on the face as that was cut.", "In rev-vdW-DF2 3 of 6 starts of SiH3SiH2* didn't stay as they were. The lowest of those became SiH2SiH* + 2 H*, 0.27 eV above the given state, which may be short-lived.", "The top, with the layer, moves an atom of the slab by about 1.83 Å, so it doesn't simply lie on the face as that was cut.", "The top is taken against the reactant's rearranged layer too."]}, "run_times": ["a search for a fragment's layers with the learned potential PET-MAD (123 atoms): 4,101 s on 16 vCPUs (AMD EPYC).", "anneals by molecular dynamics, and relaxations with a learned potential, and not DFT (111 atoms): 147 s on one shared H100.", "relaxations with a learned potential, and not DFT (111 atoms): 2 s on one shared H100.", "rev-vdW-DF2 relaxation of a slab in our DFT code, 5 runs (111 atoms): 88 to 185 s each on 16 vCPUs (AMD EPYC).", "rev-vdW-DF2 single point on a slab in our DFT code, with a search for lower electronic states, 6 runs (111 to 119 atoms): 43 to 1,369 s each on 16 vCPUs (AMD EPYC, Intel Xeon).", "a search for a fragment's poses with the learned potential PET-MAD (95 atoms): 487 s on 16 vCPUs (AMD EPYC).", "a search for a step's saddles with the learned potential PET-MAD, 2 runs (95 to 119 atoms): 728 to 2,541 s each on 16 vCPUs (AMD EPYC).", "a search for a fragment's poses among spectators with the learned potential PET-MAD (119 atoms): 2,524 s on 16 vCPUs (Intel Xeon).", "rev-vdW-DF2 search for a saddle and its ends in our DFT code, with the learned potential PET-MAD choosing the steps (119 atoms): 2,267 s on 16 vCPUs (Intel Xeon).", "r²SCAN+rVV10 single point on a slab in our DFT code, with a search for lower electronic states, 3 runs (111 to 119 atoms): 224 to 655 s each on 16 vCPUs (AMD EPYC, Intel Xeon).", "optB88-vdW single point on a slab in our DFT code, with a search for lower electronic states, 3 runs (111 to 119 atoms): 72 to 162 s each on 16 vCPUs (AMD EPYC, Intel Xeon).", "RPBE single point on a slab in our DFT code, with a search for lower electronic states, 3 runs (111 to 119 atoms): 60 to 109 s each on 16 vCPUs (AMD EPYC, Intel Xeon).", "rev-vdW-DF2 force constants of an adsorbate by finite differences in our DFT code, 2 runs (119 atoms): 856 to 915 s each on 16 vCPUs (AMD EPYC, Intel Xeon)."]}